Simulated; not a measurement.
{"formula": "Bi2Se3", "space_group": "Pnma", "property": "point defect", "of": {"defect": "Zr on Bi's site", "site": ["Bi", "4c", 0.0147, 0.25, 0.171]}, "method": {"name": "HSE06 supercell at one k-point, with the atoms held where r²SCAN+rVV10 left them after a search in PBEsol, and corrected for its size", "program": "VASP 6.6.1, with our DFT code for the band gap and the permittivities, and pydefect 0.10.1 for the correction", "known_error": "Twenty donors' levels were 0.13 eV from measured ones on average, but the eight deeper than 0.1 eV were 0.3 off and the worst 1.2."}, "notes": ["Charges from +2 to −1 were calculated, in a supercell of 60 atoms whose images lie 11.5 Å apart. There, at one mean-value k-point, away from Γ, VASP relaxed eleven defect structures with PBEsol, and then, with r²SCAN+rVV10, the best at each charge that the defect held. A relaxation stops, often at its first step in the second functional, once it is predicted to gain under 4 meV more in the first or 8 meV in the second, and that gain is counted. One that runs out of steps may have up to 50 meV left. The size correction (after Kumagai and Oba) uses a static permittivity of 19 to 109 by axis. Of two sites it is on the one that is lowest at a charge of +1, by 0.20 eV in PBEsol. Its other charges were started only there, and on another site its levels may differ.", "A shallow level's depth isn't the hybrid's own, since the model takes its mass and permittivity from the study in r²SCAN.", "The remaining notes are on the crystal's structure and ground state.", "A real form can lie above another if it is made at high pressure or temperature. DFT can also misrank two forms, as r²SCAN puts rutile above anatase, and hcp Co above bcc.", "Without spin–orbit coupling, the gap in r²SCAN+rVV10 of a compound of Pb, Bi or Po can be far wider than the real one, as it is in PbTe and Bi₂Te₃.", "With spin–orbit coupling a gap in r²SCAN+rVV10 is usually too narrow, so it needn't be nearer the real one than the gap without."], "caution": "Some of these results are doubtful; see the notes after them.", "structure": {"cell": {"a": 11.963, "b": 4.121, "c": 11.541}, "sites": [["Bi", "4c", 0.0147, 0.25, 0.171], ["Bi", "4c", 0.3449, 0.25, 0.9614], ["Se", "4c", 0.0534, 0.25, 0.633], ["Se", "4c", 0.2161, 0.25, 0.3027], ["Se", "4c", 0.3745, 0.25, 0.5531]], "relaxed_in": "r²SCAN+rVV10", "starting_structure": "a measured one from the Crystallography Open Database"}, "values": {"host_band_gap_eV": 1.53, "stable_charges": [2, 1, 0], "transition_levels": [{"charges": "+2/+1", "above_valence_band_eV": 0.16, "below_conduction_band_eV": 1.37}, {"charges": "+1/0", "above_valence_band_eV": 1.53, "below_conduction_band_eV": 0.0, "kind": "shallow donor"}]}, "ground_state": {"method": "r²SCAN+rVV10", "program": "our DFT code", "energy_above_hull_meV_per_atom": 11, "magnetic_order": "none"}, "notes_on_the_results": {"notes": ["VASP then ran HSE06 on four of the defect's structures and on the perfect cell, with the atoms held. Those are the states that were stable in r²SCAN or might become so, and the hybrid hasn't tested any other charge. The valence-band top is the perfect cell's highest level, moved by r²SCAN's step from its k-point to the true top, and the gap of 1.5 eV is HSE06's by our DFT code. These values leave out spin–orbit coupling, which narrows the ground state's gap by 0.48 eV.", "As the Fermi level rises through the gap, the defect's charge goes from +2 to +1, then 0. (+2/+1) lies 0.16 eV above the valence-band top and 1.37 eV below the conduction-band bottom. (+1/0) is shallow: no deeper state of its electron was found, and a hydrogen-like model with a calculated band mass of 0.41 free-electron masses binds it by under 0.01 eV. No negative state was found to be stable in the gap (though the crossing (+1/−1) lies only 0.18 eV inside the conduction band).", "Counting from the valence-band top, the study from r²SCAN+rVV10's energies, in the same gap, has (+1/0) shallow, under 0.01 eV from the conduction-band bottom by a hydrogen-like model.", "At a charge of +1, it has 7 Se at 2.71 to 3.06 Å, where Bi had 6 Se at 2.80 to 3.17 Å, and lies 0.3 Å off the site. At a charge of +2, with one unpaired electron and 55% of the atoms' spin on three Se, it has 7 Se at 2.68 to 2.94 Å, where Bi had 6 Se at 2.80 to 3.17 Å, and lies 0.4 Å off the site.", "Where Zr has a partly filled d or f shell, its levels are less sure, since its structures and spins are r²SCAN's, and a hybrid too can misplace such a shell. That near the valence-band top, and at so high a charge, (+2/+1) may not lie in the gap at all, given the error of the correction for the cell's size. At a charge of −1 the extra electrons spread widely from each of the search's usual starting structures that settled in PBEsol, whose conduction band lies too low. So four distorted starting structures were relaxed again at a k-point where that band lies 0.31 eV higher. The lowest structure that kept those electrons localised gave no such state back at the usual k-point, with its atoms held. A DX centre isn't ruled out.", "Places off the site weren't searched at a charge of +1, and so small an ion may lie lower at one. Only the nearest neighbours are listed, so longer bonds may be left out.", "The remaining notes are on the crystal's structure and ground state.", "The crystal lies 11 meV per atom above another structure of this formula, a measured one (COD 9011965) in space group R-3m.", "The ground state's band edges weren't searched for again with spin–orbit coupling, so its gap with that may be too wide."]}, "run_times": {"this_property": ["Our DFT code, r²SCAN single point (20 atoms, 20 k-points): 21 s on 4 vCPUs (AMD EPYC).", "Our DFT code, r²SCAN single point (20 atoms, 84 k-points): 16 s on 16 vCPUs (AMD EPYC).", "Our DFT code, r²SCAN single point with band energies, 4 runs (20 atoms, 20 k-points): from 13 s (bands at 22 k-points) to 20 s (bands at 55 k-points) on 16 vCPUs (AMD EPYC), summing to 68 s.", "Our DFT code, r²SCAN single point with band energies (20 atoms, 32 k-points, bands at 4 k-points): 22 s on 4 vCPUs (AMD EPYC).", "Our DFT code, HSE06 single point with band energies (20 atoms, 32 k-points, bands at 5 k-points): 4.8 min on 32 vCPUs (AMD EPYC).", "Our DFT code, r²SCAN DFPT Γ-point phonons, permittivity and Born charges with their ground state (20 atoms, 40 k-points, further k-points of its own for the field's response): 4.8 min on 16 vCPUs (AMD EPYC).", "pydefect, finite-size charge corrections, 16 runs: 2 s each on 4 vCPUs, summing to 32 s.", "Its runs, timed or not, include those on the perfect crystal, and the semilocal search for the defect's structures."]}}